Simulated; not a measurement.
{"formula": "Mg6Ag5Ge", "space_group": "P2/m", "property": "electric field gradients and quadrupole couplings", "method": {"name": "r²SCAN", "program": "dft", "known_error": "In our tests on 74 crystals, 83 quadrupole couplings of various elements lay typically 10% from the measured ones, and within 25% four times in five, though small ones can be far off."}, "notes": ["The gradients are for atoms at rest. Vzz is the tensor's principal value of largest size. A coupling is the size of eQVzz/h, for the isotope's tabulated quadrupole moment Q (Stone, IAEA, INDC(NDS)-0833, 2021). A site's number counts its element's sites in the structure's order."], "caution": "Some of these results are doubtful; see the notes after them.", "values": {"sites": {"Mg1": {"Vzz_1e21_V_per_m2": -0.39, "asymmetry": 0.33, "Vzz_axis": "at 37° to its shortest bond (to Ag)", "isotope": "25Mg", "quadrupole_coupling_size_MHz": 1.89, "highest_NQR_line_MHz": 0.557}, "Mg2": {"Vzz_1e21_V_per_m2": 0.41, "asymmetry": 0.23, "Vzz_axis": "along its bonds to Ag and Ge", "isotope": "25Mg", "quadrupole_coupling_size_MHz": 1.95, "highest_NQR_line_MHz": 0.579}, "Ag1": {"Vzz_1e21_V_per_m2": 4.16, "asymmetry": 0.37}, "Ag2": {"Vzz_1e21_V_per_m2": null}, "Ag3": {"Vzz_1e21_V_per_m2": -1.8, "asymmetry": 0.25}, "Ge": {"Vzz_1e21_V_per_m2": 1.72, "asymmetry": 1.0, "isotope": "73Ge", "quadrupole_coupling_size_MHz": 8.17, "highest_NQR_line_MHz": 1.24}}}, "structure": {"cell": {"a": 4.628, "b": 6.752, "c": 7.321, "beta": 107.65}, "sites": [["Mg", "2i", 0, 0.251, 0], ["Mg", "4o", 0.3326, 0.2462, 0.6658], ["Ag", "1d", 0.5, 0, 0], ["Ag", "2m", 0.1632, 0, 0.3263], ["Ag", "2n", 0.173, 0.5, 0.3448], ["Ge", "1e", 0.5, 0.5, 0]], "relaxed_in": "r²SCAN", "starting_structure": "a calculated one from the Alexandria database"}, "ground_state": {"method": "r²SCAN", "program": "dft", "energy_above_hull_meV_per_atom": 50, "magnetic_order": "none"}, "notes_on_the_results": {"notes": ["In 10²¹ V/m², Vzz comes out as +0.56 (asymmetry 0.40) at Ag2. That isn't given as a value, since it changes much with the k-points.", "At Ag1, Ag3 and Ge, a coarser mesh of k-points may change the gradient by up to a quarter, or by 0.04 × 10²¹ V/m² where it is small.", "Where the asymmetry is near 1, Vzz's sign and axis say little."]}, "run_times": {"this_property": ["r²SCAN single point with electric field gradients, 2 runs (12 atoms): 14 s (400 k-points) and 22 s (900 k-points) on 16 vCPUs (AMD EPYC)."]}}